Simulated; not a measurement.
{"material": "BaZrO₃/PbZrO₃ on LaInO₃(001)", "family": "junctions of perovskite oxides", "design": {"substrate": "LaInO3", "face": "001", "first": "BaZrO3", "second": "PbZrO3"}, "junction": "BaZrO₃/PbZrO₃ on LaInO₃(001)", "structure": "perovskite", "substrate": "LaInO₃", "face": "(001)", "method": {"program": "dft", "version": "0.2.0 for most permittivities and relaxations of superlattices", "settings": "PAW at 520 eV. Each layer is relaxed in r²SCAN as a strained bulk crystal. Its band edges are those of a dielectric-dependent hybrid, which is PBE0 with its share of exact exchange set once to the inverse of the layer's electronic permittivity in r²SCAN. r²SCAN adds the shifts from a finer k-mesh and from spin–orbit coupling. The potentials at the atoms of an r²SCAN superlattice line up the two layers, whose middles are held while the interfaces relax, and the barriers are the mean of its two interfaces'."}, "check_against_measurements": {"summary": "The barrier for holes was compared with five measured junctions (Schafranek et al., 2011; Treske et al., 2015; Baniecki et al., 2017; Kim et al., 2019; Hoffmann et al., 2026), which are too few for a verdict. Two of the five are photoemission values that their authors think 0.3 and 0.4 eV too small, and two more junctions were left out since laboratories disagree. Its mean error was 0.58 eV in a value, more than the measured values' mean size of 0.34 eV, and 0.43 eV in a change between two junctions, which beats predicting no change (0.73 eV) only through one of the five. Two barriers calculated as 1.1 eV were measured as 0.16 and 0.30 eV, and one calculated as −0.54 eV as 0.15 eV. HSE06, which hadn't been chosen beforehand, did better on the same five, with 0.37 eV in a value and 0.16 eV in a change. The barrier for electrons did worse than predicting no change, with a mean error of 1.2 eV on six junctions, whose values were derived from valence offsets and gaps, or from tunnelling fits that their authors call underestimates (Kim et al., 2017 and 2019; Cho et al., 2021). Alloys and the gaps are unchecked.", "properties": {"barrier for holes": {"bar": "missed, with too few cases, an error in a change of 0.43 eV, against a bar of 0.35 and 0.73 for predicting no change, and an error in a value of 0.58 eV, against a bar of 0.17", "least_change_taken_as_resolved": "0.75 eV"}}, "failed": {"barrier for electrons": "an error in a change of 0.83 eV, against a bar of 0.13 and 0.27 for predicting no change"}}, "warnings": "An alloy is one small ordered cell, the interfaces are undoped, and the atoms don't vibrate. Whether a layer could be grown, or would relax its strain, separate or take another structure, is untested. Each bulk layer keeps a centre of inversion, so a ferroelectric is calculated unpolarised. The superlattice's free planes can polarise. In five junctions with a titanate, barring their moves in the plane changed the r²SCAN line-up by up to 0.05 eV. Relaxed in the DFT code's r²SCAN, eleven alloys' lattice constants lay from 0.1% below to 0.8% above the interpolated ones, so an alloy's strains can be out by that much. Two B cations in equal amounts are in rock-salt order, whose gap may be far from a random alloy's. The layers share an AO plane at one interface and a BO₂ plane at the other, and the barriers are the mean of the two. Those planes leave no charge even where the cations' valences differ, so any electron gas is left out.", "definitions": "The barrier for electrons is the second layer's conduction edge less the first's, and that for holes is the first's valence edge less the second's. Of the four methods, the last is the result, and the only one that the check against measurements speaks of. The substrate only sets the lattice in the plane. Strain is positive under tension, against a lattice that in an alloy is interpolated linearly between calculated ones.", "barriers_from_the_first_layer_into_the_second_eV": {"r²SCAN": {"electrons": -0.066, "holes": -0.597}, "HSE06": {"electrons": -0.161, "holes": -0.886}, "dielectric-dependent hybrid": {"electrons": -0.314, "holes": -1.111}, "that hybrid with spin–orbit coupling": {"electrons": -0.627, "holes": -1.102}}, "calculated_alignment": "straddling (type I)", "layers": [{"material": "BaZrO₃", "is_an_ordered_model_of_an_alloy": false, "strains_along_the_cell_vectors_in_the_plane_percent": [-1.82, -1.82], "principal_strains_in_the_plane_percent": [-1.82, -1.82], "strain_along_the_growth_percent": 1.19, "mean_bonds_A": {"Zr–O": 2.093}, "mean_B_O_B_angles_degrees": {"in the plane": 167.8, "across the plane": 180.0}, "electronic_permittivity_r2scan": 4.5, "share_of_exact_exchange": 0.222, "orbitals_of_the_edges_r2scan": {"valence": {"O 2p": 0.99}, "conduction": {"O 2p": 0.009, "Zr 4d": 0.991}}, "gap_eV": {"r²SCAN": 3.818, "HSE06": 4.793, "dielectric-dependent hybrid": 5.291, "that hybrid with spin–orbit coupling": 5.265}, "structure_before_relaxing_A": {"symbols": ["O", "O", "O", "O", "O", "O", "O", "O", "O", "O", "O", "O", "Zr", "Zr", "Zr", "Zr", "Ba", "Ba", "Ba", "Ba"], "cell": [[5.839, 0.0, 0.0], [0.0, 5.839, 0.0], [0.0, 0.0, 8.50299]], "positions": [[1.313775, 1.605725, -0.212583], [4.233275, 1.313775, 0.212583], [1.605725, 4.525225, -0.212583], [4.525225, 4.233275, 0.212583], [0.291939, 0.0, 2.125748], [2.627561, 2.9195, 2.125748], [1.605725, 1.313775, 4.464078], [4.525225, 1.605725, 4.038912], [1.313775, 4.233275, 4.464078], [4.233275, 4.525225, 4.038912], [-0.291939, 0.0, 6.377243], [3.211439, 2.9195, 6.377243], [0.0, 0.0, 0.0], [2.9195, 2.9195, 0.0], [0.0, 0.0, 4.251495], [2.9195, 2.9195, 4.251495], [2.9195, 0.0, 2.125748], [0.0, 2.9195, 2.125748], [2.9195, 0.0, 6.377243], [0.0, 2.9195, 6.377243]]}, "structure_after_relaxing_A": {"symbols": ["O", "O", "O", "O", "O", "O", "O", "O", "O", "O", "O", "O", "Zr", "Zr", "Zr", "Zr", "Ba", "Ba", "Ba", "Ba"], "cell": [[5.839, 0.0, 0.0], [0.0, 5.839, 0.0], [0.0, 4.6e-05, 8.510154]], "positions": [[1.30317, 1.616388, 8.51029], [4.22267, 1.303158, -0.000137], [1.61633, 4.535888, 8.51029], [4.53583, 4.222658, -0.000137], [-3e-05, 1.1e-05, 2.127538], [2.91953, 2.919511, 2.127538], [1.61633, 1.303181, 4.25494], [4.53583, 1.616365, 4.255214], [1.30317, 4.222681, 4.25494], [4.22267, 4.535865, 4.255214], [5.83903, 3.4e-05, 6.382615], [2.91947, 2.919534, 6.382615], [0.0, -0.0, 0.0], [2.9195, 2.9195, 0.0], [-0.0, 2.3e-05, 4.255077], [2.9195, 2.919523, 4.255077], [2.919559, 1.1e-05, 2.127538], [-5.9e-05, 2.919511, 2.127538], [2.919441, 3.4e-05, 6.382615], [5.9e-05, 2.919534, 6.382615]]}}, {"material": "PbZrO₃", "is_an_ordered_model_of_an_alloy": false, "strains_along_the_cell_vectors_in_the_plane_percent": [-0.12, -0.12], "principal_strains_in_the_plane_percent": [-0.12, -0.12], "strain_along_the_growth_percent": 0.03, "mean_bonds_A": {"Zr–O": 2.107}, "mean_B_O_B_angles_degrees": {"in the plane": 157.2, "across the plane": 157.6}, "electronic_permittivity_r2scan": 5.93, "share_of_exact_exchange": 0.169, "orbitals_of_the_edges_r2scan": {"valence": {"O 2p": 0.764, "Pb 6s": 0.227, "Pb 6p": 0.005}, "conduction": {"O 2s": 0.126, "O 2p": 0.053, "Zr 4s": 0.01, "Zr 5s": 0.012, "Zr 4d": 0.213, "Pb 6p": 0.586}}, "gap_eV": {"r²SCAN": 3.156, "HSE06": 3.746, "dielectric-dependent hybrid": 3.865, "that hybrid with spin–orbit coupling": 3.536}, "structure_before_relaxing_A": {"symbols": ["O", "O", "O", "O", "O", "O", "O", "O", "O", "O", "O", "O", "Zr", "Zr", "Zr", "Zr", "Pb", "Pb", "Pb", "Pb"], "cell": [[5.839, 0.0, 0.0], [0.0, 5.839, 0.0], [0.0, 0.0, 8.272945]], "positions": [[1.313775, 1.605725, -0.206836], [4.233275, 1.313775, 0.206836], [1.605725, 4.525225, -0.206836], [4.525225, 4.233275, 0.206836], [0.291933, 0.0, 2.068236], [2.627567, 2.9195, 2.068236], [1.313775, 1.605725, 4.343308], [4.233275, 1.313775, 3.929637], [1.605725, 4.525225, 4.343308], [4.525225, 4.233275, 3.929637], [-0.291933, 0.0, 6.204709], [3.211433, 2.9195, 6.204709], [0.0, 0.0, 0.0], [2.9195, 2.9195, 0.0], [0.0, 0.0, 4.136473], [2.9195, 2.9195, 4.136473], [2.9195, 0.0, 2.068236], [0.0, 2.9195, 2.068236], [2.9195, 0.0, 6.204709], [0.0, 2.9195, 6.204709]]}, "structure_after_relaxing_A": {"symbols": ["O", "O", "O", "O", "O", "O", "O", "O", "O", "O", "O", "O", "Zr", "Zr", "Zr", "Zr", "Pb", "Pb", "Pb", "Pb"], "cell": [[5.839, 0.0, 0.0], [0.0, 5.839, 0.0], [0.0, 0.0, 8.269684]], "positions": [[1.259546, 1.657997, 7.962715], [4.179046, 1.261503, 0.306969], [1.659954, 4.577497, 7.962715], [4.579454, 4.181003, 0.306969], [0.406933, 0.049077, 2.067421], [2.512567, 2.968577, 2.067421], [1.259546, 1.657997, 4.441811], [4.179046, 1.261503, 3.827873], [1.659954, 4.577497, 4.441811], [4.579454, 4.181003, 3.827873], [5.432067, -0.049077, 6.202263], [3.326433, 2.870423, 6.202263], [0.0, -0.0, 0.0], [2.9195, 2.9195, 0.0], [0.0, -0.0, 4.134842], [2.9195, 2.9195, 4.134842], [2.956763, -0.079656, 2.067421], [-0.037263, 2.839844, 2.067421], [2.882237, 0.079656, 6.202263], [0.037263, 2.999156, 6.202263]]}}], "superlattice": {"thicknesses_A": {"BaZrO₃": 23.4, "PbZrO₃": 26.9}, "atoms_held": [1, 3, 6, 8, 11, 14, 17, 20, 23, 26, 29, 31, 34, 36, 39, 42, 45, 48, 51, 53, 56, 59, 63, 66, 70, 73, 76, 79, 82, 85, 89, 92, 95, 98, 102, 105, 108, 111, 115, 118], "structure_before_relaxing_A": {"symbols": ["O", "O", "O", "O", "O", "O", "O", "O", "O", "O", "O", "O", "O", "O", "O", "O", "O", "O", "O", "O", "O", "O", "O", "O", "O", "O", "O", "O", "O", "O", "O", "O", "O", "Zr", "Zr", "Zr", "Zr", "Zr", "Zr", "Zr", "Zr", "Zr", "Zr", "Zr", "Ba", "Ba", "Ba", "Ba", "Ba", "Ba", "Ba", "Ba", "Ba", "Ba", "Ba", "O", "O", "O", "O", "O", "O", "O", "O", "O", "O", "O", "O", "O", "O", "O", "O", "O", "O", "O", "O", "O", "O", "O", "O", "O", "O", "O", "O", "O", "O", "O", "O", "O", "O", "O", "O", "O", "O", "O", "Zr", "Zr", "Zr", "Zr", "Zr", "Zr", "Zr", "Zr", "Zr", "Zr", "Zr", "Zr", "Zr", "Pb", "Pb", "Pb", "Pb", "Pb", "Pb", "Pb", "Pb", "Pb", "Pb", "Pb", "Pb", "Pb"], "cell": [[5.839, 0.0, 0.0], [0.0, 5.839, 0.0], [0.0, 0.000127, 50.279397]], "positions": [[1.30317, 1.616342, 0.000136], [1.30317, 1.616388, 8.51029], [1.30317, 1.616434, 17.020444], [4.22267, 1.303204, 8.510017], [4.22267, 1.30325, 17.020171], [1.61633, 4.535842, 0.000136], [1.61633, 4.535888, 8.51029], [1.61633, 4.535934, 17.020444], [4.53583, 4.222704, 8.510017], [4.53583, 4.22275, 17.020171], [5.83897, 1.1e-05, 2.127538], [5.83897, 5.7e-05, 10.637692], [5.83897, 0.000103, 19.147846], [2.91953, 2.919511, 2.127538], [2.91953, 2.919557, 10.637692], [2.91953, 2.919603, 19.147846], [1.61633, 1.303181, 4.25494], [1.61633, 1.303227, 12.765094], [1.61633, 1.303273, 21.275248], [4.53583, 1.616365, 4.255214], [4.53583, 1.616411, 12.765368], [4.53583, 1.616457, 21.275522], [1.30317, 4.222681, 4.25494], [1.30317, 4.222727, 12.765094], [1.30317, 4.222773, 21.275248], [4.22267, 4.535865, 4.255214], [4.22267, 4.535911, 12.765368], [4.22267, 4.535957, 21.275522], [3e-05, 3.4e-05, 6.382615], [3e-05, 8e-05, 14.892769], [2.91947, 2.919534, 6.382615], [2.91947, 2.91958, 14.892769], [2.91947, 2.919626, 23.402923], [0.0, 0.0, 0.0], [0.0, 4.6e-05, 8.510154], [0.0, 9.2e-05, 17.020308], [2.9195, 2.919546, 8.510154], [2.9195, 2.919592, 17.020308], [0.0, 2.3e-05, 4.255077], [0.0, 6.9e-05, 12.765231], [0.0, 0.000115, 21.275385], [2.9195, 2.919523, 4.255077], [2.9195, 2.919569, 12.765231], [2.9195, 2.919615, 21.275385], [2.919559, 1.1e-05, 2.127538], [2.919559, 5.7e-05, 10.637692], [2.919559, 0.000103, 19.147846], [5.838941, 2.919511, 2.127538], [5.838941, 2.919557, 10.637692], [5.838941, 2.919603, 19.147846], [2.919441, 3.4e-05, 6.382615], [2.919441, 8e-05, 14.892769], [5.9e-05, 2.919534, 6.382615], [5.9e-05, 2.91958, 14.892769], [5.9e-05, 2.919626, 23.402923], [1.259546, 1.658124, 25.163376], [1.259546, 1.658123, 33.43306], [1.259546, 1.658124, 41.702744], [4.179046, 1.26163, 25.777314], [4.179046, 1.26163, 34.046998], [4.179046, 1.26163, 42.316682], [4.179046, 1.261503, 0.306969], [1.659954, 4.577624, 25.163376], [1.659954, 4.577624, 33.43306], [1.659954, 4.577624, 41.702744], [4.579454, 4.18113, 25.777314], [4.579454, 4.18113, 34.046998], [4.579454, 4.18113, 42.316682], [4.579454, 4.181003, 0.306969], [0.406933, 0.049204, 27.537766], [0.406933, 0.049204, 35.80745], [0.406933, 0.049204, 44.077134], [2.512567, 2.968703, 27.537766], [2.512567, 2.968703, 35.80745], [2.512567, 2.968703, 44.077134], [1.259546, 1.658124, 29.912156], [1.259546, 1.658123, 38.18184], [1.259546, 1.658124, 46.451524], [4.179046, 1.26163, 29.298218], [4.179046, 1.26163, 37.567902], [4.179046, 1.26163, 45.837586], [1.659954, 4.577624, 29.912156], [1.659954, 4.577624, 38.18184], [1.659954, 4.577624, 46.451524], [4.579454, 4.18113, 29.298218], [4.579454, 4.18113, 37.567902], [4.579454, 4.18113, 45.837586], [5.432067, 5.79005, 23.402924], [5.432067, 5.79005, 31.672607], [5.432067, 5.79005, 39.942291], [5.432067, 5.79005, 48.211976], [3.326433, 2.87055, 31.672607], [3.326433, 2.87055, 39.942291], [3.326433, 2.870549, 48.211976], [0.0, 0.000127, 25.470344], [0.0, 0.000127, 33.740028], [0.0, 0.000127, 42.009712], [2.9195, 2.919626, 25.470344], [2.9195, 2.919626, 33.740028], [2.9195, 2.919626, 42.009712], [2.9195, 2.9195, 0.0], [0.0, 0.000127, 29.605187], [0.0, 0.000127, 37.87487], [0.0, 0.000127, 46.144554], [2.9195, 2.919626, 29.605187], [2.9195, 2.919626, 37.87487], [2.9195, 2.919626, 46.144554], [2.956763, 5.759471, 27.537766], [2.956763, 5.75947, 35.80745], [2.956763, 5.759471, 44.077134], [5.801737, 2.83997, 27.537766], [5.801737, 2.83997, 35.80745], [5.801737, 2.83997, 44.077134], [2.882237, 0.079783, 23.402924], [2.882237, 0.079783, 31.672607], [2.882237, 0.079783, 39.942291], [2.882237, 0.079783, 48.211976], [0.037263, 2.999282, 31.672607], [0.037263, 2.999282, 39.942291], [0.037263, 2.999283, 48.211976]]}, "structure_after_relaxing_A": {"symbols": ["O", "O", "O", "O", "O", "O", "O", "O", "O", "O", "O", "O", "O", "O", "O", "O", "O", "O", "O", "O", "O", "O", "O", "O", "O", "O", "O", "O", "O", "O", "O", "O", "O", "Zr", "Zr", "Zr", "Zr", "Zr", "Zr", "Zr", "Zr", "Zr", "Zr", "Zr", "Ba", "Ba", "Ba", "Ba", "Ba", "Ba", "Ba", "Ba", "Ba", "Ba", "Ba", "O", "O", "O", "O", "O", "O", "O", "O", "O", "O", "O", "O", "O", "O", "O", "O", "O", "O", "O", "O", "O", "O", "O", "O", "O", "O", "O", "O", "O", "O", "O", "O", "O", "O", "O", "O", "O", "O", "O", "Zr", "Zr", "Zr", "Zr", "Zr", "Zr", "Zr", "Zr", "Zr", "Zr", "Zr", "Zr", "Zr", "Pb", "Pb", "Pb", "Pb", "Pb", "Pb", "Pb", "Pb", "Pb", "Pb", "Pb", "Pb", "Pb"], "cell": [[5.839, 0.0, 0.0], [0.0, 5.839, 0.0], [0.0, 0.000127, 50.279397]], "positions": [[1.301463, 1.625197, -0.031376], [1.30317, 1.616388, 8.51029], [1.308523, 1.614084, 16.997872], [4.22267, 1.303204, 8.510017], [4.234329, 1.315148, 17.034704], [1.620521, 4.545584, -0.032993], [1.61633, 4.535888, 8.51029], [1.615584, 4.535436, 16.992714], [4.53583, 4.222704, 8.510017], [4.528421, 4.233551, 17.026849], [5.897534, 0.004547, 2.151853], [5.83897, 5.7e-05, 10.637692], [5.889448, -0.017475, 19.13683], [2.862072, 2.928228, 2.152036], [2.91953, 2.919557, 10.637692], [2.866406, 2.921104, 19.136632], [1.605915, 1.314048, 4.301539], [1.61633, 1.303227, 12.765094], [1.608793, 1.305053, 21.316726], [4.518024, 1.598913, 4.252814], [4.53583, 1.616411, 12.765368], [4.533904, 1.606037, 21.135362], [1.313332, 4.233372, 4.303655], [1.30317, 4.222727, 12.765094], [1.29625, 4.209691, 21.299203], [4.240232, 4.518636, 4.254369], [4.22267, 4.535911, 12.765368], [4.236872, 4.516559, 21.211374], [-0.013469, 0.00295, 6.393705], [3e-05, 8e-05, 14.892769], [2.933095, 2.921266, 6.393758], [2.91947, 2.91958, 14.892769], [3.069418, 2.727458, 23.370976], [-0.0008, 0.041675, 0.042855], [0.0, 4.6e-05, 8.510154], [0.006534, 0.001452, 17.011481], [2.9195, 2.919546, 8.510154], [2.916512, 2.923107, 17.012151], [0.003721, 0.001068, 4.274794], [0.0, 6.9e-05, 12.765231], [0.009265, 0.006776, 21.247584], [2.915527, 2.920879, 4.274905], [2.9195, 2.919569, 12.765231], [2.932138, 2.935372, 21.249385], [2.916598, 0.004627, 2.161684], [2.919559, 5.7e-05, 10.637692], [2.929244, 0.012109, 19.145453], [5.8414, 2.924, 2.161519], [5.838941, 2.919557, 10.637692], [5.841666, 2.926991, 19.122926], [2.921131, -0.001753, 6.391423], [2.919441, 8e-05, 14.892769], [-0.001834, 2.917577, 6.39146], [5.9e-05, 2.91958, 14.892769], [0.020941, 2.946974, 23.334702], [1.240184, 1.651413, 25.390946], [1.259546, 1.658123, 33.43306], [1.308973, 1.600876, 41.701986], [4.125288, 1.178925, 25.602552], [4.179046, 1.26163, 34.046998], [4.169026, 1.238252, 42.245374], [4.171721, 1.249662, 0.148648], [1.686693, 4.578386, 25.186061], [1.659954, 4.577624, 33.43306], [1.610515, 4.520112, 41.701589], [4.627244, 4.103775, 25.616139], [4.579454, 4.18113, 34.046998], [4.590155, 4.156879, 42.244734], [4.590101, 4.167352, 0.143247], [0.350882, -0.235646, 27.540412], [0.406933, 0.049204, 35.80745], [0.245012, -0.169888, 44.083481], [2.607512, 3.119195, 27.543999], [2.512567, 2.968703, 35.80745], [2.673712, 2.748692, 44.083861], [1.275575, 1.634639, 29.836794], [1.259546, 1.658123, 38.18184], [1.312801, 1.605092, 46.388572], [4.163555, 1.235518, 29.333158], [4.179046, 1.26163, 37.567902], [4.133606, 1.186396, 45.992596], [1.670579, 4.57458, 29.918633], [1.659954, 4.577624, 38.18184], [1.611076, 4.527386, 46.389921], [4.614958, 4.139695, 29.378246], [4.579454, 4.18113, 37.567902], [4.626796, 4.104731, 45.994209], [5.579261, 5.870629, 23.373253], [5.457988, 5.714622, 31.671015], [5.432067, 5.79005, 39.942291], [5.501091, 5.692177, 48.226854], [3.331221, 2.920609, 31.679226], [3.326433, 2.87055, 39.942291], [3.259173, 2.770943, 48.227195], [0.024142, 0.005259, 25.457558], [0.0, 0.000127, 33.740028], [-0.006262, 0.045113, 41.986936], [2.906185, 2.910409, 25.469333], [2.9195, 2.919626, 33.740028], [2.926449, 2.964941, 41.98667], [2.920397, 2.960521, 0.042834], [-0.032011, 0.034494, 29.615512], [0.0, 0.000127, 37.87487], [0.036313, 0.074214, 46.160438], [2.930197, 2.904995, 29.62496], [2.9195, 2.919626, 37.87487], [2.883613, 2.994559, 46.160447], [2.852433, 5.689956, 27.50835], [2.956763, 5.75947, 35.80745], [2.97206, 6.119511, 44.102239], [5.831833, 3.065285, 27.532342], [5.801737, 2.83997, 35.80745], [5.785602, 3.197643, 44.101572], [3.058398, 0.178708, 23.376458], [2.847305, 0.031572, 31.66382], [2.882237, 0.079783, 39.942291], [3.029029, 0.290819, 48.241579], [0.003922, 3.08608, 31.653317], [0.037263, 2.999282, 39.942291], [-0.112353, 3.211523, 48.247098]]}}, "run_times": ["r²SCAN relaxation of a strained layer in the DFT code, 4 runs (20 atoms): 28 to 68 s each on 16 vCPUs (AMD EPYC, Intel Xeon).", "r²SCAN bands and permittivity of a strained layer in the DFT code, 2 runs (20 atoms): 112 to 173 s each on 16 vCPUs (AMD EPYC, Intel Xeon).", "r²SCAN, HSE06, dielectric-dependent hybrid and spin–orbit levels of a strained layer in the DFT code, 2 runs (20 atoms): 126 to 200 s each on 16 vCPUs (AMD EPYC, Intel Xeon).", "r²SCAN relaxation of the superlattice (120 atoms): 831 s on 16 vCPUs (Intel Xeon)."]}